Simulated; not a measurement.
{"formula": "RbKHgCl4", "space_group": "P2_1/m", "property": "band gap", "method": {"name": "HSE06, without phonons or spin–orbit coupling, but for the values that name the coupling", "program": "dft"}, "notes": ["The change that spin–orbit coupling makes to the gap is from HSE06 made self-consistent with it.", "Coordinates of k are in the reciprocal axes of the conventional cell."], "structure": {"cell": {"a": 7.284, "b": 7.045, "c": 8.851, "beta": 107.7}, "sites": [["Rb", "2e", 0.2449, 0.25, 0.0556], ["K", "2e", 0.2228, 0.25, 0.5602], ["Hg", "2e", 0.7572, 0.25, 0.6821], ["Cl", "2e", 0.5547, 0.25, 0.4016], ["Cl", "2e", 0.5774, 0.25, 0.8795], ["Cl", "4f", -0.007, 0.0112, 0.2576]], "relaxed_in": "r²SCAN+rVV10", "starting_structure": "a calculated one from the Alexandria database"}, "values": {"band_gap_eV": 4.11, "gap_type": "direct", "valence_top_at": "Γ", "conduction_bottom_at": "Γ", "least_direct_gap_eV": 4.11, "band_gap_with_spin_orbit_eV": 4.1, "least_direct_gap_with_spin_orbit_eV": 4.1}, "ground_state": {"method": "r²SCAN+rVV10", "program": "dft", "energy_above_hull_meV_per_atom": 42, "band_gap_eV": 3.22, "band_gap_with_spin_orbit_eV": 3.21, "magnetic_order": "none"}, "notes_on_the_results": {"notes": ["The valence bands are as high at the zone-boundary point k = (0.5, 0, 0), to within 0.01 eV."], "on_the_method": {"known_error": "In our tests on ten ionic halides to which it gave 4 to 6 eV, HSE06 was 1.1 to 2.6 eV narrower than the measured band gap."}}, "run_times": {"this_property": ["HSE06 single point with band energies, 2 runs (14 atoms): 16 s (12 k-points, bands at 1 k-point) and 36 s (18 k-points, bands at 3 k-points) on 16 vCPUs (Intel Xeon).", "HSE06+SOC single point with band energies (14 atoms, 12 k-points, bands at 1 k-point): 83 s on 32 vCPUs (Intel Xeon).", "Together these used 58 vCPU-minutes."]}}